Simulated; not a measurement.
{"formula": "BaCu2CdF8", "space_group": "I422", "property": "band gap", "method": {"name": "HSE06, without phonons or spin–orbit coupling", "program": "dft", "known_error": "In our tests on 44 magnetic insulators of 3d metals, HSE06 missed the measured gap, mostly an edge of absorption, by 0.7 eV on average, and was usually too wide."}, "notes": ["Whether the gap is direct is judged in the zone of the magnetic cell, which is twice as large as the crystal's primitive cell and folds its bands.", "Excitations within a partly filled d shell can absorb light far below this gap.", "The remaining notes are on the crystal's structure and ground state.", "r²SCAN can choose the wrong magnetic order, or give one to a crystal that really has none."], "structure": {"cell": {"a": 5.701, "c": 10.417}, "sites": [["Ba", "2a", 0, 0, 0], ["Cu", "4d", 0, 0.5, 0.25], ["Cd", "2b", 0, 0, 0.5], ["F", "16k", 0.1469, 0.3105, 0.3751]], "relaxed_in": "r²SCAN", "starting_structure": "a calculated one, made by putting other elements into a structure from the Materials Project or the Crystallography Open Database and relaxing it with the learned potential PET-OMat"}, "values": {"band_gap_eV": 5.42, "gap_type": "indirect", "least_direct_gap_eV": 5.47, "sizes_of_the_largest_moments_within_atomic_spheres_μB": {"Cu": 0.81}}, "ground_state": {"method": "r²SCAN", "program": "dft", "energy_above_hull_meV_per_atom": 30, "band_gap_eV": 2.48, "magnetic_order": "antiferromagnetic"}, "run_times": {"this_property": ["HSE06 single point with band energies (24 atoms, 18 k-points, bands at 6 k-points, spin-polarised): 33 s on 16 vCPUs (AMD EPYC)."]}}